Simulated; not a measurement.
{"formula": "Dy5Bi3", "space_group": "Pnma", "property": "electric field gradients and quadrupole couplings", "method": {"name": "r²SCAN+rVV10", "program": "our DFT code", "known_error": "In our tests on 74 crystals, 83 quadrupole couplings of various elements lay typically 10% from the measured ones, and within 25% four times in five, though small ones can be far off."}, "notes": ["The gradients are for atoms at rest. Vzz is the tensor's principal value of largest size. A coupling is the size of eQVzz/h, for the isotope's tabulated quadrupole moment Q (Stone, IAEA, INDC(NDS)-0833, 2021, and for Bi arXiv:2503.19488). A site's number counts its element's sites in the structure's order. The gradients are calculated with harder PAW data than usual, which can change the gradients at elements other than Bi by about a tenth.", "Spin–orbit coupling is left out, which can move the gradients at and beside Bi. In our tests it moved some heavy elements' by next to nothing, and Bi's in Bi₂Se₃ by over half.", "In our tests on five metals of lanthanides with 4f in the core, each relaxed in both codes, our DFT code's and VASP's gradients at atoms other than the lanthanide and Pt differed by up to a quarter, and small ones and their asymmetries by more.", "Any hyperfine field from the 4f moments of Dy is left out.", "The remaining notes are on the crystal's structure and ground state.", "Dy is calculated as trivalent, with its 4f electrons held in the core, so their moment and levels are left out. Its PAW file is pslibrary's, regenerated with an added f projector that was set by agreement with VASP.", "The ground state's values with spin–orbit coupling are our DFT code's without it, plus the changes that VASP finds in r²SCAN, since our DFT code can't add it with our PAW files that hold 4f electrons in the core."], "caution": "Some of these results are doubtful; see the notes after them.", "values": {"sites": {"Dy1": {"Vzz_1e21_V_per_m2": null}, "Dy2": {"Vzz_1e21_V_per_m2": null}, "Dy3": {"Vzz_1e21_V_per_m2": null}, "Dy4": {"Vzz_1e21_V_per_m2": null}, "Bi1": {"Vzz_1e21_V_per_m2": 11.9, "asymmetry": 0.18, "Vzz_axis": "towards a neighbouring Dy", "isotope": "209Bi", "quadrupole_coupling_size_MHz": 122, "highest_NQR_line_MHz": 20.2}, "Bi2": {"Vzz_1e21_V_per_m2": -13.1, "asymmetry": 0.66, "Vzz_axis": "at 55° to its shortest bond (to Dy)", "isotope": "209Bi", "quadrupole_coupling_size_MHz": 134, "highest_NQR_line_MHz": 21.5}}}, "structure": {"cell": {"a": 8.17, "b": 9.408, "c": 11.946}, "sites": [["Dy", "4c", 0.0249, 0.25, 0.0118], ["Dy", "4c", 0.1854, 0.25, 0.2808], ["Dy", "4c", 0.3542, 0.25, 0.7856], ["Dy", "8d", 0.1944, 0.063, 0.5591], ["Bi", "4c", 0.4091, 0.25, 0.0422], ["Bi", "8d", 0.0661, 0.0044, 0.8259]], "relaxed_in": "r²SCAN+rVV10", "starting_structure": "a calculated one from the Materials Project"}, "ground_state": {"method": "r²SCAN+rVV10", "program": "our DFT code", "energy_above_hull_meV_per_atom": 0, "magnetic_order_without_4f_moments": "none"}, "notes_on_the_results": {"notes": ["In 10²¹ V/m², Vzz comes out as −8.0 (asymmetry 0.73) at Dy1, +6.2 (asymmetry 0.92) at Dy2, −12.8 (asymmetry 0.71) at Dy3 and −14.1 (asymmetry 0.45) at Dy4. That isn't given as a value, since the 4f electrons are frozen as a round shell, which leaves out their own gradient.", "By Löwdin's projections, Bi1's p orbital along the axis of Vzz holds 1.25 electrons, and the two across it 1.28 each on average; Bi2's p orbital along the axis of Vzz holds 1.27 electrons, and the two across it 1.26 each on average. These counts move charge from anions to cations, so they compare only between sites with like neighbours, and to about 0.03 electron. In our tests an imbalance of under 0.2 electron followed the gradient poorly.", "Where the asymmetry is near 1, Vzz's sign and axis say little."]}, "run_times": {"this_property": ["Our DFT code, r²SCAN+rVV10 single point with electric field gradients, 2 runs (32 atoms, 800 eV cutoff): 2.6 min (72 k-points) and 2.8 min (120 k-points) on 16 vCPUs (Intel Xeon).", "Our DFT code, r²SCAN+rVV10 single point (32 atoms, 96 k-points): 87 s on 16 vCPUs (Intel Xeon).", "Together these used 1.8 vCPU-hours."]}}